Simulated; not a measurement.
{"material": "amorphous Ti₀.₈Er₀.₂O₁.₆₃N₀.₁₈ on monolayer MoS₂", "family": "amorphous insulators on monolayer channels", "design": {"channel": "MoS2", "host": "Ti", "guest": "Er", "share": 0.2, "nitrogen": 0.1}, "what": "one cell of amorphous Ti₀.₈Er₀.₂O₁.₆₃N₀.₁₈", "formula": "Er7Ti30N7O60", "method": "Quenched from the melt with the learned potential PET-MAD, which also gave the vibrations, and relaxed with its cell in r²SCAN (our DFT code). The gap with vibrations is from one snapshot, so its difference from the gap at rest is noisy. A gap is at Γ. It passes over one filled level for every 20 anions, and up to as many empty ones that are spread over fewer than ten atoms. The number of empty levels that are passed over is 0 in r²SCAN, 0 in HSE06, and in dielectric-dependent PBE0 0 at rest and 2 in the snapshot. So those four gaps may not all end on the same level. With no empty level passed over in each, and the same filled ones, the gaps would be 2.50, 3.44, 3.81 and 3.45 eV. Our DFT code is version 0.2.0, and VASP is version 6.6.1, in our patched build r10. PET-MAD gives forces in two ways, as the gradient of its energy and by a quicker direct prediction, which needn't agree with it. This cell was quenched with the gradient, and the glasses in the method's own check against measurements with the direct forces. The optical permittivity is from r²SCAN in VASP.", "check_against_measurements": {"summary": "This method failed its check, against 20 barriers for holes by photoemission on MoS₂ and WS₂ of one or more layers. A change of insulator was 1.31 eV off (root mean square), where 0.5 was allowed and predicting no change gives 1.28. The values were 1.0 eV off, and the worst, one each of TiO₂ and ZnO, 2.5 eV. Three changes of channel on silica were 0.95 eV off, against 0.57. Six conduction edges by internal photoemission were from 0.4 eV too low to 1.4 eV too high. These figures are from before hydrogen was tethered to the anions in the melt. The channel's gap, which the barrier for electrons subtracts, is unchecked, as are the density, the permittivity and the bonds.", "properties": {}}, "known_limit": "Where our DFT code holds a lanthanide's 4f shell in the core, it uses pslibrary's PAW files with an added f projector. That projector was set by agreement with VASP, so a repeat in VASP isn't wholly independent.", "caveats": ["The learned potential treated Er as Y. DFT has Er with its 4f shell in the core, so the edges leave out any 4f levels.", "By our own rule, a cell is partly crystallised if its cations' strongest Bragg peak is over half a perfect crystal's. Glassy ones have 0.15 to 0.4 of it, and some lie between.", "The hybrid's gaps of these glasses can miss those of real films by about 2 eV either way. Silica's is 9.9 eV against a measured 8.9 (Afanas'ev and Stesmans, 2000)."], "quench_ps": 14.1, "partly_crystallised": false, "density_g_cm3": 4.464, "optical_permittivity_zz": 4.935, "gap_ev": {"r2scan": 2.498, "hse06": 3.445, "dielectric_dependent_pbe0": 3.809, "dielectric_dependent_pbe0_with_vibrations": null}, "cations": {"Er": {"anions_around": 7.0, "median_bond_angstrom": 2.301}, "Ti": {"anions_around": 5.367, "median_bond_angstrom": 1.935}}, "largest_force_left_ev_angstrom": 0.042, "structure_from_learned_potential": {"lattice_angstrom": [[11.21, 0.0, 0.0], [0.0, 11.21, 0.0], [0.0, 0.0, 11.21]], "sites_fractional": [["Er", 0.5191, 0.5321, 0.4864], ["Ti", 0.0487, 0.9215, 0.9851], ["O", 0.2959, 0.1308, 0.5231], ["O", 0.5915, 0.8055, 0.1837], ["O", 0.3641, 0.3093, 0.9283], ["O", 0.6664, 0.1509, 0.317], ["N", 0.2264, 0.6395, 0.7633], ["Ti", 0.0115, 0.5767, 0.3704], ["O", 0.6226, 0.3084, 0.8561], ["Ti", 0.5265, 0.7808, 0.3656], ["Er", 0.6807, 0.0967, 0.6667], ["O", 0.2824, 0.5537, 0.9724], ["Ti", 0.2482, 0.9675, 0.8171], ["Ti", 0.3762, 0.4127, 0.0491], ["Er", 0.1483, 0.2353, 0.6446], ["Ti", 0.1577, 0.514, 0.8587], ["O", 0.0456, 0.4425, 0.2857], ["O", 0.8502, 0.4977, 0.4523], ["O", 0.6347, 0.8756, 0.9093], ["O", 0.9217, 0.0422, 0.0232], ["O", 0.3772, 0.0059, 0.9177], ["Ti", 0.6527, 0.4345, 0.1132], ["Ti", 0.1192, 0.3129, 0.2201], ["O", 0.5451, 0.1323, 0.9957], ["Ti", 0.4272, 0.1619, 0.8861], ["O", 0.2076, 0.2012, 0.3071], ["O", 0.6979, 0.6786, 0.7645], ["Ti", 0.5542, 0.2836, 0.2886], ["O", 0.4559, 0.6471, 0.2792], ["O", 0.7447, 0.0784, 0.8543], ["O", 0.6505, 0.9052, 0.3771], ["O", 0.2815, 0.133, 0.759], ["O", 0.0794, 0.5733, 0.5163], ["O", 0.2445, 0.3786, 0.1418], ["Ti", 0.7499, 0.574, 0.3283], ["O", 0.4491, 0.718, 0.7848], ["Ti", 0.5199, 0.6637, 0.1297], ["Ti", 0.9704, 0.009, 0.7129], ["O", 0.8476, 0.813, 0.0471], ["O", 0.1295, 0.0533, 0.9377], ["N", 0.501, 0.3529, 0.1471], ["N", 0.6588, 0.6712, 0.4178], ["Ti", 0.3444, 0.7393, 0.6307], ["Ti", 0.603, 0.7993, 0.7663], ["O", 0.6636, 0.8908, 0.6478], ["O", 0.9703, 0.3118, 0.5723], ["O", 0.6817, 0.5971, 0.1667], ["Ti", 0.1262, 0.9179, 0.5212], ["O", 0.4266, 0.9242, 0.3449], ["O", 0.9318, 0.1938, 0.3526], ["O", 0.5276, 0.528, 0.013], ["O", 0.0978, 0.6976, 0.3028], ["O", 0.84, 0.4403, 0.7476], ["Ti", 0.9069, 0.4298, 0.8968], ["O", 0.0703, 0.3453, 0.9201], ["Ti", 0.3148, 0.7024, 0.8937], ["Ti", 0.2048, 0.5066, 0.5942], ["O", 0.3588, 0.5678, 0.5861], ["N", 0.4356, 0.1532, 0.3106], ["O", 0.7227, 0.2725, 0.1046], ["Ti", 0.7697, 0.8451, 0.1857], ["O", 0.08, 0.8823, 0.1345], ["N", 0.2324, 0.3673, 0.5056], ["Ti", 0.3954, 0.0642, 0.6386], ["O", 0.8487, 0.0207, 0.5929], ["O", 0.7707, 0.4752, 0.9753], ["O", 0.5051, 0.1374, 0.7458], ["O", 0.3247, 0.0037, 0.1421], ["O", 0.6518, 0.4609, 0.6121], ["Er", 0.501, 0.9431, 0.0582], ["Ti", 0.0148, 0.1961, 0.9521], ["Ti", 0.791, 0.9403, 0.95], ["Ti", 0.3208, 0.2619, 0.4198], ["O", 0.1992, 0.8339, 0.9138], ["O", 0.927, 0.9081, 0.8435], ["O", 0.0219, 0.2259, 0.1228], ["O", 0.0544, 0.083, 0.5512], ["N", 0.8772, 0.9208, 0.2828], ["O", 0.0012, 0.1501, 0.7745], ["O", 0.0089, 0.5613, 0.897], ["O", 0.1645, 0.4139, 0.7268], ["O", 0.7598, 0.2445, 0.5567], ["Ti", 0.5517, 0.0467, 0.3777], ["Er", 0.8419, 0.1254, 0.1995], ["Er", 0.6499, 0.5001, 0.8139], ["Ti", 0.3045, 0.0367, 0.2863], ["O", 0.1609, 0.9505, 0.3567], ["O", 0.5332, 0.0737, 0.5347], ["O", 0.8653, 0.2616, 0.929], ["O", 0.4236, 0.7532, 0.0294], ["N", 0.3545, 0.9158, 0.691], ["O", 0.9942, 0.8425, 0.4837], ["Ti", 0.6946, 0.2098, 0.9503], ["Er", 0.7921, 0.8361, 0.4854], ["O", 0.4677, 0.7486, 0.5176], ["O", 0.4648, 0.3592, 0.4108], ["Ti", 0.8103, 0.4019, 0.5832], ["O", 0.6742, 0.4158, 0.2911], ["Ti", 0.915, 0.1746, 0.5047], ["Ti", 0.0376, 0.8481, 0.2891], ["O", 0.2244, 0.788, 0.5392], ["O", 0.1161, 0.9342, 0.6999], ["O", 0.7124, 0.9872, 0.1047], ["O", 0.8757, 0.6796, 0.3093]]}, "structure_after_r2scan": {"lattice_angstrom": [[11.164, 0.141, 0.168], [0.141, 10.976, 0.007], [0.168, 0.007, 11.129]], "sites_fractional": [["Er", 0.5299, 0.5287, 0.4668], ["Ti", 0.0323, 0.9126, 0.9853], ["O", 0.3, 0.1233, 0.5201], ["O", 0.5785, 0.8192, 0.1876], ["O", 0.3447, 0.3157, 0.9291], ["O", 0.6729, 0.1608, 0.3178], ["N", 0.2421, 0.6229, 0.7668], ["Ti", 0.0198, 0.5729, 0.3789], ["O", 0.6305, 0.3196, 0.8408], ["Ti", 0.5283, 0.7854, 0.3705], ["Er", 0.6784, 0.115, 0.6674], ["O", 0.2764, 0.5514, 0.9881], ["Ti", 0.2476, 0.959, 0.821], ["Ti", 0.3471, 0.4072, 0.0654], ["Er", 0.1494, 0.2247, 0.6349], ["Ti", 0.1654, 0.4993, 0.8605], ["O", 0.0404, 0.4348, 0.2925], ["O", 0.8561, 0.5052, 0.4511], ["O", 0.6253, 0.8802, 0.9078], ["O", 0.916, 0.0398, 0.024], ["O", 0.3638, 0.0141, 0.9311], ["Ti", 0.6583, 0.4557, 0.1093], ["Ti", 0.0957, 0.2855, 0.2428], ["O", 0.536, 0.1458, 0.9941], ["Ti", 0.4128, 0.1661, 0.8874], ["O", 0.2052, 0.1789, 0.3145], ["O", 0.7059, 0.6966, 0.748], ["Ti", 0.5537, 0.2865, 0.2689], ["O", 0.4644, 0.649, 0.2901], ["O", 0.7412, 0.0845, 0.8531], ["O", 0.6523, 0.9143, 0.3725], ["O", 0.2795, 0.1272, 0.7535], ["O", 0.0791, 0.5685, 0.529], ["O", 0.2295, 0.3534, 0.1592], ["Ti", 0.7635, 0.5828, 0.3221], ["O", 0.4633, 0.6942, 0.7869], ["Ti", 0.5201, 0.6727, 0.1285], ["Ti", 0.969, 0.0084, 0.7121], ["O", 0.8441, 0.8146, 0.0462], ["O", 0.1213, 0.0435, 0.9361], ["N", 0.4953, 0.3925, 0.1424], ["N", 0.6744, 0.6853, 0.413], ["Ti", 0.354, 0.7227, 0.6352], ["Ti", 0.5949, 0.809, 0.7586], ["O", 0.6523, 0.9114, 0.6425], ["O", 0.9756, 0.3075, 0.5664], ["O", 0.6948, 0.619, 0.1652], ["Ti", 0.1216, 0.9004, 0.5206], ["O", 0.4242, 0.9296, 0.379], ["O", 0.9462, 0.1998, 0.341], ["O", 0.5585, 0.5592, 0.9998], ["O", 0.1168, 0.6861, 0.3113], ["O", 0.8418, 0.4476, 0.7434], ["Ti", 0.9106, 0.4323, 0.8907], ["O", 0.0712, 0.3416, 0.9224], ["Ti", 0.3224, 0.6929, 0.8996], ["Ti", 0.2104, 0.4998, 0.594], ["O", 0.3654, 0.5558, 0.5704], ["N", 0.4424, 0.1504, 0.2853], ["O", 0.7078, 0.2817, 0.1095], ["Ti", 0.7643, 0.8474, 0.192], ["O", 0.071, 0.8605, 0.1307], ["N", 0.2295, 0.3599, 0.4969], ["Ti", 0.4001, 0.0581, 0.6398], ["O", 0.8455, 0.0268, 0.5947], ["O", 0.7764, 0.4843, 0.9729], ["O", 0.5018, 0.1317, 0.7509], ["O", 0.3222, 0.9692, 0.1583], ["O", 0.6533, 0.4721, 0.6088], ["Er", 0.4966, 0.9551, 0.0604], ["Ti", 0.012, 0.1915, 0.9514], ["Ti", 0.7789, 0.9388, 0.949], ["Ti", 0.3251, 0.2561, 0.4132], ["O", 0.2037, 0.8219, 0.912], ["O", 0.9201, 0.9042, 0.841], ["O", 0.0146, 0.2181, 0.1222], ["O", 0.0529, 0.0738, 0.5457], ["N", 0.8711, 0.9246, 0.284], ["O", 0.0006, 0.152, 0.7713], ["O", 0.0166, 0.5611, 0.8879], ["O", 0.1694, 0.3997, 0.7238], ["O", 0.7628, 0.2519, 0.5505], ["Ti", 0.5552, 0.0568, 0.3783], ["Er", 0.8383, 0.1274, 0.1981], ["Er", 0.6519, 0.5208, 0.8141], ["Ti", 0.3013, 0.0212, 0.2981], ["O", 0.1536, 0.9336, 0.3562], ["O", 0.5363, 0.1018, 0.533], ["O", 0.8624, 0.2651, 0.933], ["O", 0.4216, 0.7601, 0.0303], ["N", 0.3698, 0.9041, 0.704], ["O", 0.9862, 0.8273, 0.4914], ["Ti", 0.6879, 0.2199, 0.9463], ["Er", 0.7862, 0.8484, 0.4939], ["O", 0.4843, 0.7377, 0.5279], ["O", 0.4675, 0.3535, 0.4023], ["Ti", 0.8089, 0.4113, 0.5818], ["O", 0.6686, 0.4355, 0.2946], ["Ti", 0.918, 0.1764, 0.4981], ["Ti", 0.0308, 0.8287, 0.287], ["O", 0.2336, 0.7796, 0.5459], ["O", 0.1194, 0.9319, 0.7002], ["O", 0.7056, 0.9927, 0.1043], ["O", 0.8975, 0.6836, 0.2971]]}, "notes_on_the_results": {"why_null": "Values of dielectric_dependent_pbe0_with_vibrations that aren't known to be sound are left out."}, "run_times": ["r²SCAN and HSE06 on the channel in our DFT code, 2 runs (3 to 12 atoms): 8 to 30 s each on 16 vCPUs (AMD EPYC, Intel Xeon).", "melt and quench of the film with PET-MAD, 16 runs (127 atoms): 792 to 2,170 s each on 4 vCPUs (AMD EPYC, Intel Xeon).", "relaxation of the sheet on the film with PET-MAD and D3, 16 runs (163 atoms): 271 to 661 s each on 4 vCPUs (AMD EPYC, Intel Xeon).", "r²SCAN+rVV10 relaxation of the stack in our DFT code, 16 runs (163 atoms): 82 to 175 s each on 16 vCPUs (AMD EPYC).", "melt, quench and vibrations of the glass with PET-MAD, on its energy's gradient, 6 runs (104 atoms): 3,443 to 3,626 s each on 4 vCPUs (AMD EPYC).", "r²SCAN relaxation of the glass in our DFT code, 6 runs (104 atoms): 178 to 545 s each on 16 vCPUs (AMD EPYC, Intel Xeon).", "levels of the glass in our DFT code, once with HSE06 and twice with dielectric-dependent PBE0, 6 runs (104 atoms): 314 to 826 s each on 16 vCPUs (AMD EPYC, Intel Xeon)."]}